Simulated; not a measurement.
{"formula": "CuPSe4", "space_group": "C2/c", "property": "orbital make-up of the electronic states", "method": {"name": "r²SCAN+rVV10, with Löwdin's projections of the states", "program": "our DFT code", "known_error": "In our tests on 61 crystals, our DFT code and VASP agreed within 0.05 eV on a centre and 1 point on a share nine times in ten, but another choice of orbitals often changes a share by 10 to 60% of itself, and typically moves a centre by 0.1 eV, or by 0.3 for an early metal's d and 0.7 for a metal's p."}, "notes": ["Our DFT code projects the states on free atoms' orbitals, made orthogonal by Löwdin's method, and our own script averages over energy, so counts and shares are approximate.", "A shell's centre is the mean energy of the middle 80% of its filled states, over all its element's atoms, and its marks are the means around their 10% and 90% points. Its count includes its share of the bonds, so a formally empty shell has one too.", "Energies are from the valence-band top, and states are counted down to −12 eV, or −17 for P 3p and Se 4p. A shell may have gaps between its marks, so its centre is a mean and needn't be a level. Weight in a distant band can pull a mark far out, and the centre too.", "The shares of the highest filled and the lowest empty state are means over any states that are degenerate with them. Those within 0.3 eV can differ, since a flatter band nearby can outweigh that state.", "The rest of the states lies in shells that aren't named, such as most elements' outer s, or in no orbital, as between the atoms. Most metals' empty p shells aren't projected on, so their neighbours' counts and shares take in part of that weight.", "These states are calculated without spin–orbit coupling, which would split Se 4p.", "The remaining notes are on the crystal's structure and ground state.", "r²SCAN+rVV10 puts Cu's and Ag's filled d levels too high, so such a compound's gap is typically 0.6 to 1.1 eV too narrow, and can close."], "values": {"filled_shells": {"Cu 3d": {"electrons_per_atom": 9.5, "centre_eV": -2.98, "lower_mark_eV": -4.3, "upper_mark_eV": -1.9}, "P 3p": {"electrons_per_atom": 2.9, "centre_eV": null, "lower_mark_eV": null, "upper_mark_eV": -3.0}, "Se 4p": {"electrons_per_atom": 4.4, "centre_eV": -2.43, "lower_mark_eV": -5.8, "upper_mark_eV": -0.4}}, "shares_within_0.3_eV_of_the_valence_band_top_percent": {"Se 4p": 93, "Cu 3d": 5, "the rest": 2}, "shares_within_0.3_eV_of_the_conduction_band_bottom_percent": {"Se 4p": 76, "Cu 3d": 19, "P 3p": 1, "the rest": 4}, "shares_of_the_highest_filled_state_percent": {"Se 4p": 92, "Cu 3d": 6, "the rest": 1}, "shares_of_the_lowest_empty_state_percent": {"Se 4p": 76, "Cu 3d": 20, "P 3p": 1, "the rest": 3}}, "structure": {"cell": {"a": 12.777, "b": 9, "c": 5.842, "beta": 105.59}, "sites": [["Cu", "4c", 0.25, 0.25, 0], ["P", "4e", 0, 0.7482, 0.25], ["Se", "8f", 0.0992, 0.3743, 0.0601], ["Se", "8f", 0.1354, 0.1288, 0.6717]], "relaxed_in": "r²SCAN+rVV10", "starting_structure": "a calculated one from the Alexandria database"}, "ground_state": {"method": "r²SCAN+rVV10", "program": "our DFT code", "energy_above_hull_meV_per_atom": 45, "magnetic_order": "none"}, "notes_on_the_results": {"notes": ["Part of P 3p lies far down, among the s bands, which pull its lower mark down to −13.3 eV, and can pull its centre too, which comes out at −6.61 eV, so neither is given as a value.", "The remaining notes are on the crystal's structure and ground state.", "The crystal's relaxation began in space group P-1 with 12 atoms in the primitive cell, and ended within 0.03 Å of the higher symmetry of space group C2/c."]}, "run_times": {"this_property": ["Our DFT code, r²SCAN+rVV10 single point with density of states (12 atoms, 80 k-points, 640-point k-mesh for the density of states): 57 s on 16 vCPUs (AMD EPYC)."]}}